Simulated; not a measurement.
{"formula": "RhSbTe4", "space_group": "P2/m", "property": "band gap", "method": {"name": "HSE06, without phonons or spin–orbit coupling, but for the values that name the coupling", "program": "dft", "known_error": "In our tests HSE06 closed several narrow gaps, of up to 0.3 eV, and an optical one of 0.75 eV. A zero can also be false where the real crystal has a lower symmetry."}, "notes": ["The calculation keeps the crystal's symmetry, so it could miss a gap that needs orbitals or charges to order, or atoms to pair."], "values": {"band_gap_eV": 0.0, "band_gap_with_spin_orbit_eV": 0.0}, "structure": {"cell": {"a": 5.509, "b": 4.078, "c": 7.287, "beta": 91.95}, "sites": [["Rh", "1a", 0, 0, 0], ["Sb", "1f", 0, 0.5, 0.5], ["Te", "2m", 0.2879, 0, 0.3031], ["Te", "2n", 0.2596, 0.5, 0.8666]], "relaxed_in": "r²SCAN+rVV10", "starting_structure": "a calculated one from the Alexandria database"}, "ground_state": {"method": "r²SCAN+rVV10", "program": "dft", "energy_above_hull_meV_per_atom": 48, "band_gap_eV": 0.0, "band_gap_with_spin_orbit_eV": 0.0, "magnetic_order": "none"}, "notes_on_the_results": {"notes": ["When HSE06 is made self-consistent with spin–orbit coupling, there is still no gap."]}, "run_times": {"this_property": ["HSE06 single point with band energies (6 atoms, 96 k-points, bands at 8 k-points): 20 s on 16 vCPUs (AMD EPYC).", "HSE06 single point (6 atoms, 96 k-points): 16 s on 16 vCPUs (AMD EPYC).", "r²SCAN+SOC single point with band energies (6 atoms, 168 k-points, with a search for the band edges over many further k-points): 12 s on 16 vCPUs (AMD EPYC).", "HSE06+SOC single point with band energies (6 atoms, 96 k-points, bands at 3 k-points): 1.7 min on 16 vCPUs (AMD EPYC).", "r²SCAN single point, 2 runs (6 atoms): 6 s (60 k-points) and 18 s (540 k-points) on 4 vCPUs (AMD EPYC).", "r²SCAN single point with band energies (6 atoms, 280 k-points, bands at 388 k-points): 11 s on 16 vCPUs (AMD EPYC).", "Together these used 45 vCPU-minutes."]}}